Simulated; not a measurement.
{"step": "Ir(acac)2* + H* → Ir(acac)* + Hacac*", "abbreviations": {"Hacac": "acetylacetone (enol), C5H8O2", "acac": "acetylacetonate, C5H7O2"}, "face": "IrSi(011)", "about": "Part of a network of reactions for the thermal atomic layer deposition of IrSi on itself. The slab was cut from the crystal at rev-vdW-DF2's lattice (a = 5.556, b = 3.295, c = 6.265 Å), and is 7.4 Å thick, with its lowest 50% of atoms held and Si outermost. In rev-vdW-DF2 it had the lowest surface energy, by only 1 to 3%, of 38 endings of 9 low-index faces that aren't polar, each in its smallest cell, at chemical potentials midway between those of the film's equilibria with its two neighbouring solids. In rev-vdW-DF2's tests of this slab with Cl, CO and an adatom, a finer k-mesh than the energies' moved an energy of adsorption by up to 0.03 eV (1.6%), and more held layers by 0.07 eV (4.1%), where the percentages are of those energies' mean size.", "method": "Plane-wave PAW DFT in our DFT code. rev-vdW-DF2 made the structures and vibrations, from starts that learned potentials proposed, and r²SCAN+rVV10, optB88-vdW and RPBE are single points on those structures. optB88-vdW is close kin to rev-vdW-DF2, so their agreement shows little, and RPBE has no dispersion, so it binds large fragments too weakly. A star marks what is adsorbed. Each fragment is alone in its cell on a clean face, where a film that grows is crowded and rough. Energies are electronic, with no zero-point energy unless they say so. The slab is Ir48Si48, with its lowest 48 atoms held, in a cell of 1.57 nm² by 25 Å, with a dipole correction. Its k-mesh is 2×2 shifted for structures and 2×2 shifted for energies, which are extrapolated from a Gaussian smearing of 0.2 eV. Each energy had a search for lower electronic states. rev-vdW-DF2's also tested for a magnet, and the other methods have spin only where it found one. Wavenumbers are with the slab held still, so by the reduced mass the stretch of a bond to one of its atoms is too low, by up to about half where that atom is much the lighter. Reactants and products are each at their lowest found, and apart, from runs that aren't among those timed here. Atoms count as bonded within 1.22 times the sum of their covalent radii plus 0.1 Å, and hollows of different stacking aren't told apart.", "search": "The learned potential PET-MAD began 64 scans, and refined the lowest. Another learned potential climbed from 32 copies of the lowest tops. DFT tried 1 of the lowest paths, and a lower one may exist. Moves between sites and conformers are taken to be faster than the step. One calculator jumped between all these structures, which is the likely cause of any warning on its trajectory's energy.", "known_errors": ["Against 15 barriers of small molecules on Ru, Rh, Ir and NiAl, derived from measurements (three are those of functionals that match molecular beams, one of them RPBE), the mean absolute error was 0.41 eV (46% of the mean size) in rev-vdW-DF2, 0.50 (55%) in r²SCAN+rVV10, 0.35 (39%) in optB88-vdW and 0.16 (18%) in RPBE. On average rev-vdW-DF2 put the 7 from the gas 0.56 eV (77%) too low, the 5 splittings on the surface 0.29 eV (31%) too low and the 3 recombinations 0.28 eV (22%) too high. In rev-vdW-DF2, 29 differences between them of over 0.2 eV (0.87 on average) were 58% off, and 86% had the right sign. So rev-vdW-DF2 missed our pass mark (0.2 eV and 25%, with differences under 50% off and 85% right in sign). RPBE met it. Trends between faces are barely tested. No measured case had a halogen, a precursor or a large ligand, or was on Mo or a silicide.", "In all 26 whole reactions that were checked against tabulated enthalpies (of metal halides, carbonyls and RuO₄), all four methods put the way from the gaseous precursor to the film too far uphill, by a mean 1.6 to 1.9 eV a molecule (47% to 57% of the mean size). Their spread doesn't show this error, and how it's shared among the steps is unknown.", "A random 162 steps were searched again on PET-MAD alone, about three times as hard and from another seed. In rev-vdW-DF2 its top was over 0.1 eV lower (about 14% of a typical barrier) in 24, and that much higher in 11. Only 10 of the lower ones were converged saddles that lead to the products, and those were at most 0.5 eV lower.", "As a test of the program alone, VASP made r²SCAN+rVV10 single points on the same structures for 1099 steps of smaller fragments without spin. Its barriers differed from our DFT code's by a mean 0.004 eV (0.6% of their mean size), and by at most 0.03."], "outcome": "On the lowest proposed path DFT couldn't converge this step's saddle, so the barrier is only an estimate, which may be too high or too low. The top is no stationary point: DFT relaxed it with its reacting coordinates held where PET-MAD's path was highest, and with springs on any other bond within the adsorbate that was about to part. Its distances from the slab were held too, as a first relaxation slid away from that point or was otherwise unsound. ", "reaction_energy_eV": {"rev-vdW-DF2": -0.02, "r²SCAN+rVV10": 0.08, "optB88-vdW": 0.1, "RPBE": 0.09, "range": "0.12 eV, of values near zero (0.12 eV without RPBE)", "signs": "too near zero to tell"}, "in_rev-vdW-DF2": {"apart": {"Ir(acac)2*": "Ir to 4 Ir and 2 Si; O to 1 Si (×2)", "H*": "H to 1 Ir", "Ir(acac)*": "Ir to 4 Ir and 2 Si; O to 1 Si", "Hacac*": "C to 1 Ir; O to 1 Si; C to 1 Si"}, "at_the_top": {"bonds_to_the_slab_Å": {"Ir1–Si(s)": [2.26, 2.44], "Ir1–Ir(s)": [2.68, 2.81, 2.85, 2.93], "O7–Si(s)": [1.71], "O29–Si(s)": [1.72]}, "own_bonds_Å": {"C2–C6": 1.5, "C6–O7": 1.35, "C6–C8": 1.36, "Ir1–C10": 2.21, "C8–C10": 1.47, "C10–C11": 1.51, "Ir1–O15": 2.06, "C10–O15": 1.34, "C16–C20": 1.49, "C20–O21": 1.3, "C20–C22": 1.41, "C22–C24": 1.39, "C24–C25": 1.48, "C24–O29": 1.31}, "bader_charge_e": -1.71, "bader_charges_e": {"Ir1": -0.43, "C2": 0.03, "C6": 0.55, "O7": -1.33, "C8": -0.04, "C10": 0.55, "C11": 0.02, "O15": -0.98, "C16": -0.0, "C20": 0.7, "O21": -1.08, "C22": -0.0, "C24": 0.69, "C25": 0.01, "O29": -1.33}, "work_function_eV": {"clean": 4.95, "with_it": 3.96}, "d_band_centre_of_the_bonded_atoms_when_clean_eV": -2.11, "largest_move_of_a_slab_atom_Å": 0.68, "structure_Å": "Ir1 0.00 0.00 0.84; C2 2.47 -3.46 3.53; H3 3.39 -3.12 4.03; H4 1.85 -4.03 4.24; H5 2.78 -4.12 2.70; C6 1.73 -2.28 2.98; O7 2.47 -1.55 2.12; C8 0.42 -2.02 3.25; H9 -0.11 -2.76 3.87; C10 -0.36 -0.84 2.86; C11 -1.82 -0.86 3.25; H12 -2.32 -1.76 2.87; H13 -2.34 0.03 2.85; H14 -1.90 -0.85 4.35; O15 0.25 0.36 2.85; C16 1.02 4.58 3.22; H17 -0.03 4.32 3.44; H18 1.47 5.09 4.08; H19 1.03 5.27 2.36; C20 1.80 3.37 2.84; O21 1.26 2.46 2.07; C22 3.12 3.19 3.30; H23 3.47 3.88 4.06; C24 4.04 2.29 2.78; C25 5.45 2.23 3.23; H26 5.67 2.89 4.08; H27 5.72 1.19 3.47; H28 6.09 2.52 2.36; O29 3.73 1.47 1.82; H30 0.40 2.73 1.61; Si(s) -0.18 0.12 -1.59; Ir(s) 1.89 1.30 -0.84; Ir(s) -2.48 -0.17 -0.72; Ir(s) -0.51 -2.15 -0.67; Ir(s) -0.75 2.34 -0.52; Si(s) 1.93 -1.14 0.54; Si(s) 4.10 1.60 0.14"}}, "run_times": ["a search for a fragment's poses with the learned potential PET-MAD (125 atoms): 1,557 s on 16 vCPUs (AMD EPYC).", "a search for a step's saddles with the learned potential PET-MAD (126 atoms): 2,557 s on 16 vCPUs (AMD EPYC).", "rev-vdW-DF2 search for a saddle and its ends in our DFT code, with the learned potential PET-MAD choosing the steps (126 atoms): 4,522 s on 16 vCPUs (AMD EPYC).", "rev-vdW-DF2 relaxation of a slab in our DFT code (96 atoms): 55 s on 16 vCPUs (AMD EPYC).", "rev-vdW-DF2 single point on a slab in our DFT code, with a search for lower electronic states, 3 runs (96 to 126 atoms): 29 to 307 s each on 16 vCPUs (AMD EPYC).", "r²SCAN+rVV10 single point on a slab in our DFT code, with a search for lower electronic states, 2 runs (96 to 126 atoms): 116 to 332 s each on 16 vCPUs (AMD EPYC, Intel Xeon).", "optB88-vdW single point on a slab in our DFT code, with a search for lower electronic states, 2 runs (96 to 126 atoms): 31 to 48 s each on 16 vCPUs (AMD EPYC).", "RPBE single point on a slab in our DFT code, with a search for lower electronic states, 2 runs (96 to 126 atoms): 21 to 35 s each on 16 vCPUs (AMD EPYC).", "searches for saddles and their ends with a learned potential, and not DFT (126 atoms): 55 s on one shared H100.", "rev-vdW-DF2 relaxation of a held top in our DFT code, with the learned potential PET-MAD choosing the steps (126 atoms): 380 s on 16 vCPUs (Intel Xeon).", "rev-vdW-DF2 force constants of an adsorbate by finite differences in our DFT code, 5 runs (126 atoms): 756 to 3,189 s each on 16 vCPUs (AMD EPYC, Intel Xeon)."]}